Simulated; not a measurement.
{"formula": "RhIrO4", "space_group": "Cmmm", "property": "magnetic ground state among collinear orders", "method": {"name": "r²SCAN", "program": "dft", "known_error": "On oxides and halides that come out as metals without a U in our tests, it told rightly whether a magnet has a net moment or is an antiferromagnet in 25 of 44, and gave moments to 32 of 38 that have no magnetic order. Its competing phases and elements may have used any of our builds. Put on one zero, their energies agreed within 0.13 meV per atom in nine of ten, but about one magnetic run in fifty ended in another state."}, "notes": ["The moments are spins alone, and a site's is that within a sphere whose radius is about 0.4 of its atom's shortest bond.", "A label such as O2 counts that element's sites, in the structure's order.", "The values with spin–orbit coupling rest on a further run, with no atom moved and the spins started along c. All the others leave it out.", "Without a U, r²SCAN can turn an insulating oxide or halide with moments into a metal.", "r²SCAN can give a metal moments that are too large, or that the real one lacks, and can choose the wrong order."], "caution": "Some of these results are doubtful; see the notes after them.", "structure": {"cell": {"a": 6.323, "b": 6.377, "c": 3.127}, "sites": [["Rh", "2a", 0, 0, 0], ["Ir", "2c", 0.5, 0, 0.5], ["O", "4h", 0.1956, 0, 0.5], ["O", "4i", 0, 0.31, 0]], "relaxed_in": "r²SCAN", "starting_structure": "a calculated one from the Open Quantum Materials Database"}, "values": {"magnetic_order": "antiferromagnetic", "kind_of_order_is_decided_in_this_method": false, "net_moment_μB_per_formula_unit": 0.0, "site_moments_μB": {"Ir": [0.19, -0.19], "O2": [0.03, -0.03], "O1": [0.08, -0.08]}, "with_spin_orbit": {"sizes_of_spin_moments_μB": {"Ir": 0.12}}, "without_it_on_the_same_k_points": {"sizes_of_spin_moments_μB": {"Ir": 0.21}}, "list_of_orders": [{"order": "the ground state's order (spins opposed in none of the Ir–Ir pairs at 3.13 Å and half at 4.49 Å)", "energy_meV_per_magnetic_atom": -6.6}, {"order": "spins opposed in all of the Ir–Ir pairs at 3.13 Å and none at 4.49 Å", "energy_meV_per_magnetic_atom": -4.7}, {"order": "parallel spins (0.1 μB on Ir)", "energy_meV_per_magnetic_atom": 0}, {"order": "no moments", "energy_meV_per_magnetic_atom": 0.4}]}, "ground_state": {"method": "r²SCAN", "program": "dft", "energy_above_hull_meV_per_atom": 0}, "notes_on_the_results": {"notes": ["By their coarse meshes of k-points, the list's energies can be several meV off.", "The crystal's relaxation began in space group P2/m with 6 atoms in the primitive cell, and ended within 0.03 Å of the higher symmetry of space group Cmmm.", "The magnetic order is undecided, since the lowest states are too close to rank with confidence. One of them has a net moment of 0.4 μB per formula unit, and the values are for another. Spins are parallel out to 3.13 Å, and opposed in half of the Ir–Ir pairs at 4.49 Å and in half at 5.47 Å. The spins form alternating (1 −1 0) layers, 4.5 Å apart.", "This is the lowest state found from eight collinear starts. The list's distances and energies, per Ir, are from rougher runs with fewer k-points, on the structure relaxed from parallel spins. With the two compared states relaxed and with the full k-points, this state lies 3.8 meV per Ir below parallel spins."]}}